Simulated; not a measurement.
{"formula": "Ta5CrRu4", "space_group": "P4/mmm", "property": "magnetic ground state among collinear orders", "method": {"name": "r²SCAN", "program": "dft", "known_error": "On metals with no moment on V to Ni or in an f shell in our tests, it told rightly whether a magnet has a net moment or is an antiferromagnet in 4 of 7, gave moments to 7 of 18 that have no magnetic order, and made weak magnets' moments several times too large. Its competing phases and elements may have used any of our builds. Put on one zero, their energies agreed within 0.13 meV per atom in nine of ten, but about one magnetic run in fifty ended in another state."}, "notes": ["The moments are spins alone, and a site's is that within a sphere whose radius is about 0.4 of its atom's shortest bond.", "A label such as Ru1 counts that element's sites, in the structure's order.", "The values with spin–orbit coupling rest on a further run, with no atom moved and the spins started along c. All the others leave it out.", "r²SCAN puts the magnetic metals Cr, Fe and Co too low in energy beside many of their compounds, so one that has been made can seem unstable, most of all where that element is among its competing phases."], "caution": "Some of these results are doubtful; see the notes after them.", "values": {"magnetic_order": "ferromagnetic", "kind_of_order_is_decided_in_this_method": false, "net_moment_μB_per_formula_unit": 0.53, "magnetisation_T": 0.039, "site_moments_μB": {"Ru1": 0.22}, "spin_polarisation_at_fermi_level_percent": -25, "with_spin_orbit": {"sizes_of_spin_moments_μB": {"Ru": {"from": 0.01, "to": 0.21}}, "net_spin_moment_μB_per_formula_unit": 0.5}, "without_it_on_the_same_k_points": {"sizes_of_spin_moments_μB": {"Ru": {"from": 0.01, "to": 0.21}}, "net_spin_moment_μB_per_formula_unit": 0.5}, "list_of_orders": [{"order": "spins opposed in none of the Ru1–Ru1 pairs at 3.09 Å and all at 12.60 Å", "energy_meV_per_magnetic_atom": -0.2}, {"order": "parallel spins", "energy_meV_per_magnetic_atom": 0}, {"order": "spins opposed in all of the Ru1–Ru1 pairs at 3.09 Å and none at 12.60 Å", "energy_meV_per_magnetic_atom": 3.6}, {"order": "no moments", "energy_meV_per_magnetic_atom": 6.9}]}, "structure": {"cell": {"a": 3.087, "c": 16.303}, "sites": [["Ta", "1a", 0, 0, 0], ["Ta", "2g", 0, 0, 0.206], ["Ta", "2g", 0, 0, 0.4086], ["Cr", "1d", 0.5, 0.5, 0.5], ["Ru", "2h", 0.5, 0.5, 0.1134], ["Ru", "2h", 0.5, 0.5, 0.3056]], "relaxed_in": "r²SCAN", "starting_structure": "a calculated one from the Alexandria database"}, "ground_state": {"method": "r²SCAN", "program": "dft", "energy_above_hull_meV_per_atom": 44}, "notes_on_the_results": {"notes": ["By their coarse meshes of k-points, the list's energies can be several meV off.", "The polarisation is averaged over about 0.1 eV, and is negative since it favours the minority spin.", "The magnetic order is undecided, since the lowest states are too close to rank with confidence. One of them has opposed spins and no net moment, and the values are for another. DFT often gives a metal weak moments that the real one lacks, so this one's may not be real.", "No state is clearly lower than this one, of those found from 17 collinear starts. The list's distances and energies, per magnetic atom, are from rougher runs with fewer k-points, on the structure relaxed from parallel spins. With the full k-points, and relaxed only where that promised a gain, the best other state lies 0.2 meV per magnetic atom lower. That is so slight that parallel spins are shown by convention. The atoms that count as magnetic here are half of the Ru."]}}